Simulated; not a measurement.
{"formula": "Sr3Al3NbSi2O14", "space_group": "P321", "property": "Seebeck coefficient against doping and temperature", "of": {"carriers": "holes"}, "method": {"name": "Boltzmann equation at a constant relaxation time, on r²SCAN's bands with spin–orbit coupling", "program": "The DFT code and BoltzTraP2 26.3.1"}, "notes": ["BoltzTraP2 interpolated the bands from 45 k-points that symmetry leaves distinct, and misses further points near the edges by about 3 meV.", "Each mass is that of one parabolic band with as many holes and the same conductivity or Seebeck coefficient.", "While one sign of carrier conducts, the coefficient depends on how the relaxation time changes with energy, and not on its length. The second set of values has scattering in proportion to the density of states, which in doped crystals missed measurements by more, nearly always falling short, and sometimes had the wrong sign.", "Doping only moves the Fermi level in the static crystal's bands, which is crude at 10²¹ per cm³. Phonon drag and polarons are left out, and whether the crystal can be so doped or so heated isn't calculated.", "The remaining notes are on the crystal's structure and ground state.", "In a wide-gap oxide of Ti, V, Nb, Ta, Mo or W, the gap in r²SCAN is typically 0 to 15% below the measured edge of absorption, by our tests."], "caution": "Some of these results are doubtful; see the notes after them.", "structure": {"cell": {"a": 8.229, "c": 5.009}, "sites": [["Sr", "3e", 0.426, 0, 0], ["Al", "3f", 0.7421, 0, 0.5], ["Nb", "1a", 0, 0, 0], ["Si", "2d", "1/3", "2/3", 0.4708], ["O", "2d", "1/3", "2/3", 0.7897], ["O", "6g", 0.1026, 0.2231, 0.7632], ["O", "6g", 0.1649, 0.6938, 0.3412]], "relaxed_in": "r²SCAN", "starting_structure": "a calculated one from the Materials Cloud three-dimensional crystals database, as copied in the data set Massive Atomic Diversity"}, "values": {"net_doping_per_cm3": [1e+18, 1e+19, 1e+20, 1e+21], "seebeck_coefficient_microvolt_per_K": {"300 K": [752, 553, 354, 151], "600 K": [788, 590, 391, 189], "900 K": [818, 620, 422, 222]}, "seebeck_coefficient_with_scattering_by_density_of_states_microvolt_per_K": {"300 K": [729, 531, 333, 138], "600 K": [786, 588, 389, 191], "900 K": [819, 620, 422, 224]}, "seebeck_coefficient_by_axis_microvolt_per_K": {"a": {"300 K": [736, 538, 339, 138], "600 K": [785, 587, 389, 190], "900 K": [839, 641, 443, 249]}, "c": {"300 K": [753, 554, 356, 152], "600 K": [788, 590, 391, 189], "900 K": [816, 618, 420, 220]}}, "conductivity_over_relaxation_time_1e18_per_ohm_m_s": {"300 K": [0.0068, 0.068, 0.67, 6.0], "600 K": [0.0043, 0.043, 0.42, 3.8], "900 K": [0.003, 0.03, 0.3, 2.8]}, "conductivity_over_relaxation_time_by_axis_1e18_per_ohm_m_s": {"a": {"300 K": [0.00087, 0.0086, 0.085, 0.72], "600 K": [0.0005, 0.005, 0.05, 0.44], "900 K": [0.00037, 0.0037, 0.037, 0.34]}, "c": {"300 K": [0.019, 0.19, 1.8, 17], "600 K": [0.012, 0.12, 1.2, 11], "900 K": [0.0084, 0.084, 0.83, 7.7]}}, "fermi_level_below_the_valence_band_top_eV": {"300 K": [-0.18, -0.12, -0.06, 0.01], "600 K": [-0.4, -0.28, -0.16, -0.04], "900 K": [-0.64, -0.46, -0.28, -0.09]}, "conductivity_mass_in_electron_masses": {"300 K": [4.2, 4.2, 4.2, 4.7], "600 K": [6.6, 6.6, 6.7, 7.4], "900 K": [9.2, 9.3, 9.3, 10]}, "seebeck_mass_in_electron_masses": {"300 K": [7.4, 7.4, 7.3, 6.1], "600 K": [4.9, 4.9, 4.8, 4.4], "900 K": [4.1, 4.1, 4.1, 3.9]}, "highest_power_factor_over_relaxation_time_1e10_W_per_m_K2_s": {"300 K": 15, "600 K": 14, "900 K": 14}, "doping_at_that_power_factor_per_cm3": {"300 K": 6e+20, "600 K": 9e+20, "900 K": 1e+21}, "seebeck_coefficient_at_that_power_factor_microvolt_per_K": {"300 K": 196, "600 K": 196, "900 K": 222}, "gap_of_these_bands_eV": 4.51}, "ground_state": {"method": "r²SCAN", "program": "dft", "energy_above_hull_meV_per_atom": 0, "magnetic_order": "none"}, "notes_on_the_results": {"notes": ["The bands have a gap of 4.51 eV, against a gap of 4.52 eV without spin–orbit coupling.", "Within 0.3 eV of their top, the valence bands have maxima at K (one valley), at a point near k = (0, 0, 0.33) (2 valleys), at A (one valley, 0.13 eV lower), at a point near k = (0, 0.13, 0.15) (2 valleys, 0.15 eV lower) and further off at other points. Here k is in the reciprocal axes of the conventional cell. Valleys with a barrier of under 15 meV between them count as one.", "The values without an axis are for grains of all orientations side by side. It can conduct under 5% as well in the plane of a and b as it does at best, so the coefficient there is of little use.", "The highest power factor is sought among the dopings of 10¹⁷ to 10²¹ per cm³ that give the coefficient the carriers' own sign, and leave the Fermi level within 0.5 eV of the gap. At 900 K it is still rising at one of those limits."], "on_the_method": {"known_error": "In our only tests with gaps over 1 eV in r²SCAN, on three oxides and TiCoSb, whose gaps reach 2.2 eV, it fell short of all 14 measured coefficients, typically by a third."}}, "run_times": {"this_property": ["r²SCAN+SOC single point with band energies, 2 runs (23 atoms, 36 k-points): 40 s (bands at 27 k-points) and 66 s (bands at 58 k-points) on 16 vCPUs (AMD EPYC).", "BoltzTraP2, band interpolation and Boltzmann transport (23 atoms, 34 bands, 45 irreducible k-points): 9 s on 4 vCPUs (AMD EPYC).", "BoltzTraP2, band interpolation and search for valleys (23 atoms, 34 bands, 45 irreducible k-points): 3 s on 4 vCPUs (AMD EPYC).", "Together these used 29 vCPU-minutes."]}}